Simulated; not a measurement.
{"formula": "ZrRhSi", "space_group": "Pnma", "property": "surface energy and work function", "of": {"face": "(0 0 1)", "termination": "Rh, with Si at 0.35 Å beneath it as cut"}, "method": {"name": "r²SCAN on a slab", "program": "dft", "known_error": "In our r²SCAN tests, work functions were 0.2 eV too low on average and up to 0.7 (37 faces of 16 crystals), and five elements' mean surface energies within 21% of measurement; compounds' are untested."}, "notes": ["The surface stress is rough: in our test on one face of a metal, it went from 0.8 to 1.9 N/m with the mesh and the thickness.", "The slab is bare and stoichiometric. A learned potential (PET-OMat) chose its cut and starting positions, from which r²SCAN relaxed it. A reconstruction may have been missed, and no other thickness was tried."], "structure": {"cell": {"a": 6.576, "b": 3.929, "c": 7.43}, "sites": [["Zr", "4c", 0.0176, 0.25, 0.1867], ["Rh", "4c", 0.1471, 0.25, 0.5669], ["Si", "4c", 0.2762, 0.25, 0.8859]], "relaxed_in": "r²SCAN", "starting_structure": "a calculated one from the Open Quantum Materials Database", "slab": {"atoms": 24, "thickness_A": 14.9, "surface_cell": {"a": 3.93, "b": 6.58, "gamma": 90.0}}}, "values": {"surface_energy_J_per_m2": 2.32, "work_function_eV": 4.3, "tensile_surface_stress_averaged_over_directions_N_per_m": 1.8, "outer_atoms_move_out_from_slab_middle_A": {"Rh": -0.28}}, "ground_state": {"method": "r²SCAN", "program": "dft", "energy_above_hull_meV_per_atom": 0, "magnetic_order": "none"}, "notes_on_the_results": {"notes": ["The cut breaks 15.5 Rh–Si (2.43 Å), 15.5 Zr–Rh (2.95 to 3.08 Å), 7.7 Rh–Rh (2.93 Å), 7.7 Zr–Si (2.81 Å) and 7.7 Zr–Zr (3.41 Å) bonds per nm², for the two new faces together.", "Another cut of this face gives 2.49 J/m²."]}, "run_times": {"this_property": ["The learned potential PET-OMat, first guess at the structure, which DFT may not use (12 atoms): 7 s on 4 vCPUs (Intel Xeon).", "The learned potential PET-OMat, screening and relaxations of candidate slabs, 3 runs (at most 112 atoms): from 40 s (1 face) to 3.1 min (13 faces) on 16 vCPUs (AMD EPYC), summing to 5.0 min.", "r²SCAN relaxation in a fixed cell, 4 runs (cell with vacuum): from 25 s (24 atoms, 50 k-points, 6 steps) to 69 s (24 atoms, 60 k-points, 6 steps) on 16 vCPUs (AMD EPYC), summing to 3.2 min.", "r²SCAN single point, 7 runs: from 15 s (12 atoms, 1,134 k-points) to 63 s (24 atoms, 126 k-points, cell with vacuum) on 16 vCPUs (AMD EPYC), summing to 4.1 min.", "Together these used 3.3 vCPU-hours.", "These runs were for 4 cuts of its faces together."]}}